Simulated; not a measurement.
{"formula": "Ca2NiTiO6", "space_group": "R-3", "property": "band gap", "method": {"name": "HSE06, without phonons or spin–orbit coupling, but for the values that name the coupling", "program": "dft", "known_error": "In our tests on eight compounds of Cr, Fe, Co or Ni without moments, HSE06's gap was always wider than the measured one, by 0.5 to 2.3 eV, about as much as it lay above plain r²SCAN's."}, "notes": ["If this gap lies between the filled and the empty d levels of Ni, HSE06 may overstate it, since in pyrite it sets such levels over 1 eV farther apart than GW does (Zhang and Jiang, 2021, Front. Chem. 9, 747972).", "Coordinates of k are in the reciprocal axes of the conventional cell."], "values": {"band_gap_eV": 2.06, "gap_type": "indirect", "valence_top_at": "Γ", "conduction_bottom_at": "zone-boundary point k = (0, 0.5, 1)", "least_direct_gap_eV": 2.1, "least_direct_gap_at": "Γ", "band_gap_with_spin_orbit_eV": 2.06}, "structure": {"cell": {"a": 5.331, "c": 12.808}, "sites": [["Ca", "6c", 0, 0, 0.2479], ["Ni", "3a", 0, 0, 0], ["Ti", "3b", 0, 0, 0.5], ["O", "18f", 0.008, 0.442, 0.7489]], "relaxed_in": "r²SCAN+U (U = 2.4 eV on Ni and 1.4 eV on Ti)", "starting_structure": "a calculated one from the Alexandria database"}, "ground_state": {"method": "r²SCAN+U", "program": "dft", "energy_above_hull_meV_per_atom": 52, "band_gap_eV": 1.09, "magnetic_order": "none"}, "notes_on_the_results": {"notes": ["Spin–orbit coupling doesn't change the gap in r²SCAN on this structure, and so is taken not to change HSE06's."]}, "run_times": {"this_property": ["HSE06 single point with band energies (10 atoms, 5×5×5 k-mesh, bands at 2 k-points): 20 s on 16 vCPUs (AMD EPYC).", "r²SCAN single point, 2 runs (10 atoms): 7 s (98 k-points) and 9 s (7×7×7 k-mesh) on 4 vCPUs (AMD EPYC).", "r²SCAN single point with band energies, 2 runs (10 atoms, 98 k-points): 8 s (bands at 25 k-points) and 13 s (bands at 91 k-points) on 4 vCPUs (AMD EPYC).", "r²SCAN+SOC single point with band energies (10 atoms, 98 k-points, with a search for the band edges over many further k-points): 10 s on 16 vCPUs (AMD EPYC).", "Together these used 10 vCPU-minutes.", "Of these, the runs added for a hybrid functional (methods run: HSE06) used 5.3 vCPU-minutes.", "Of these, the runs added for a study of the band edges with spin–orbit coupling (methods run: r²SCAN, r²SCAN+SOC) used 5.1 vCPU-minutes.", "A calculation may also rest on runs that weren't added for it."]}}